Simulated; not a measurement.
{"step": "Si(CH3)(CHCH2)* → SiCH3* + CH2CH*", "face": "η₂-CuAl(001)", "about": "Part of a network of reactions for the thermal atomic layer deposition of CuAl on itself. The slab was cut from the crystal at rev-vdW-DF2's lattice (a = 12.064, b = 4.085, c = 6.914 Å), and is 11.3 Å thick, with its lowest 70% of atoms held and Al and Cu outermost. That cell is monoclinic, with β = 124.9°. In rev-vdW-DF2 it had the lowest surface energy of 43 endings of 6 low-index faces that aren't polar, each in its smallest cell, at chemical potentials midway between those of the film's equilibria with its two neighbouring solids. In rev-vdW-DF2's tests of this slab with Cl, CO and an adatom, a finer k-mesh than the energies' moved an energy of adsorption by up to 0.02 eV (1.6%), a wider cell (where the site was the same) by 0.01 eV (1.1%), and more held layers by 0.05 eV (3.6%), where the percentages are of those energies' mean size. The film is taken to be this form of the crystal, though it may grow in another, or be amorphous.", "method": "Plane-wave PAW DFT in our DFT code. rev-vdW-DF2 made the structures and vibrations, from starts that learned potentials proposed, and r²SCAN+rVV10, optB88-vdW and RPBE are single points on those structures. optB88-vdW is close kin to rev-vdW-DF2, so their agreement shows little, and RPBE has no dispersion, so it binds large fragments too weakly. A star marks what is adsorbed. Each fragment is alone in its cell on a clean face, where a film that grows is crowded and rough. Energies are electronic, with no zero-point energy unless they say so. The slab is Al60Cu55, with its lowest 80 atoms held, in a cell of 1.23 nm² by 27.5 Å, with a dipole correction. Its k-mesh is 2×2 shifted for structures and 3×3 shifted for energies, which are extrapolated from a Gaussian smearing of 0.2 eV. Each energy had a search for lower electronic states. rev-vdW-DF2's also tested for a magnet, and the other methods have spin only where it found one. Wavenumbers are with the slab held still, so by the reduced mass the stretch of a bond to one of its atoms is too low, by up to about half where that atom is much the lighter. Reactants and products are each at their lowest found, and apart, from runs that aren't among those timed here. Atoms count as bonded within 1.22 times the sum of their covalent radii plus 0.1 Å, and hollows of different stacking aren't told apart.", "search": "The learned potential PET-MAD began 18 scans and 40 guesses with the bonds half made, and refined the lowest, which it also tried at 24 other places. Another learned potential climbed from 32 copies of the lowest tops. DFT tried 4 of the lowest paths, and a lower one may exist. Moves between sites and conformers are taken to be faster than the step. One calculator jumped between all these structures, which is the likely cause of any warning on its trajectory's energy.", "known_errors": ["Against 15 barriers of small molecules on Ru, Rh, Ir and NiAl, derived from measurements (three are those of functionals that match molecular beams, one of them RPBE), the mean absolute error was 0.41 eV (46% of the mean size) in rev-vdW-DF2, 0.50 (55%) in r²SCAN+rVV10, 0.35 (39%) in optB88-vdW and 0.16 (18%) in RPBE. On average rev-vdW-DF2 put the 7 from the gas 0.56 eV (77%) too low, the 5 splittings on the surface 0.29 eV (31%) too low and the 3 recombinations 0.28 eV (22%) too high. In rev-vdW-DF2, 29 differences between them of over 0.2 eV (0.87 on average) were 58% off, and 86% had the right sign. So rev-vdW-DF2 missed our pass mark (0.2 eV and 25%, with differences under 50% off and 85% right in sign). RPBE met it. Trends between faces are barely tested. No measured case had a halogen, a precursor or a large ligand, or was on Mo or a silicide.", "A random 162 steps were searched again on PET-MAD alone, about three times as hard and from another seed. In rev-vdW-DF2 its top was over 0.1 eV lower (about 14% of a typical barrier) in 24, and that much higher in 11. Only 10 of the lower ones were converged saddles that lead to the products, and those were at most 0.5 eV lower.", "As a test of the program alone, VASP made r²SCAN+rVV10 single points on the same structures for 1099 steps of smaller fragments without spin. Its barriers differed from our DFT code's by a mean 0.004 eV (0.6% of their mean size), and by at most 0.03."], "outcome": "The top is a saddle that was converged on DFT's forces, with a negative curvature along its mode. DFT relaxations from its two sides gave the structures before and after it. Those could stop at 0.05 eV/Å, so either may be a shelf and no true minimum.", "top_above_the_reactants_eV": {"rev-vdW-DF2": 1.13, "r²SCAN+rVV10": 1.14, "optB88-vdW": 1.17, "RPBE": 0.99, "range": "0.18 eV, 16% of their mean size (0.04 eV without RPBE)"}, "reaction_energy_eV": {"rev-vdW-DF2": 0.23, "r²SCAN+rVV10": 0.4, "optB88-vdW": 0.16, "RPBE": 0.13, "range": "0.27 eV, 117% of their mean size (0.24 eV without RPBE)", "signs": "agree"}, "rates": {"about": "By transition-state theory, at kT/h over the highest in free energy of the top and the two sides, with no tunnelling, diffusion or count of equivalent paths. Where two fragments meet, a constant is per site, and is to be multiplied by both coverages. The adsorbate's atoms vibrate harmonically on a rigid slab, with imaginary modes and those under 50 cm⁻¹ raised to that, which understates the entropy of what is loosely bound.", "°C": [200, 300, 400], "forward": {"rev-vdW-DF2_zero_point_change_to_the_top_eV": -0.03, "rev-vdW-DF2_prefactor_over_the_top_at_300_°C_per_s": "4.6e+13", "log10_rate_constant_per_s": {"rev-vdW-DF2": [1.8, 4.0, 5.5], "r²SCAN+rVV10": [1.8, 3.9, 5.4], "optB88-vdW": [1.4, 3.7, 5.2], "RPBE": [3.3, 5.2, 6.5], "range": [1.9, 1.5, 1.3], "range_without_RPBE": [0.4, 0.3, 0.3]}}, "backward": {"rev-vdW-DF2_zero_point_change_to_the_top_eV": 0.0, "rev-vdW-DF2_prefactor_over_the_top_at_300_°C_per_s": "1.5e+13", "log10_rate_constant_per_s": {"rev-vdW-DF2": [3.5, 5.2, 6.4], "r²SCAN+rVV10": [5.2, 6.6, 7.7], "optB88-vdW": [2.3, 4.3, 5.6], "RPBE": [3.9, 5.6, 6.7], "range": [2.9, 2.3, 2.1], "range_without_RPBE": [2.9, 2.3, 2.1]}}}, "in_rev-vdW-DF2": {"apart": {"Si(CH3)(CHCH2)*": "C to 1 Al (×2); Si to 2 Al and 1 Cu", "SiCH3*": "Si to 3 Al and 1 Cu", "CH2CH*": "C to 2 Al; C to 1 Al"}, "along_the_path": {"before": {"eV_against_the_top_on_the_structures_mesh": -0.62, "parting_C4–Si6_Å": 1.91, "bonded": "C to 1 Al (×2); Si to 2 Al"}, "top": {"eV_against_the_top_on_the_structures_mesh": 0.0, "parting_C4–Si6_Å": 2.36, "bonded": "C to 1 Al; Si to 3 Al and 1 Cu"}, "after": {"eV_against_the_top_on_the_structures_mesh": -0.39, "parting_C4–Si6_Å": 3.56, "bonded": "C to 1 Al; C to 2 Al; Si to 3 Al and 1 Cu"}}, "at_the_top": {"bonds_to_the_slab_Å": {"C4–Al(s)": [2.03], "Si6–Al(s)": [2.53, 2.64, 2.65], "Si6–Cu(s)": [2.54]}, "own_bonds_Å": {"C1–C4": 1.35, "C4–Si6": 2.36, "Si6–C7": 1.91}, "bader_charge_e": -1.22, "bader_charges_e": {"C1": -0.07, "C4": -0.74, "Si6": 0.15, "C7": -0.66}, "work_function_eV": {"clean": 4.09, "with_it": 3.9}, "d_band_centre_of_the_bonded_atoms_when_clean_eV": -3.45, "largest_move_of_a_slab_atom_Å": 0.52, "wavenumbers_cm-1": "98i 93 100 114 130 165 185 213 221 267 384 400 635 730 742 901 942 977 1200 1208 1341 1391 1399 1505 2939 2959 2975 3019 3027 3063", "structure_Å": "C1 0.00 0.00 2.80; H2 0.58 0.77 2.28; H3 -0.28 0.22 3.83; C4 -0.33 -1.16 2.19; H5 -0.88 -1.90 2.81; Si6 1.68 -2.19 1.54; C7 1.98 -2.78 3.33; H8 2.94 -3.32 3.38; H9 2.02 -1.92 4.01; H10 1.18 -3.46 3.66; Al(s) -0.54 -1.65 0.23; Al(s) 2.78 -0.33 0.22; Cu(s) 0.59 -3.95 0.07; Al(s) 3.09 -3.86 0.02"}}, "run_times": ["a search for a fragment's poses with the learned potential PET-MAD (125 atoms): 617 s on 16 vCPUs (AMD EPYC).", "a search for a step's saddles with the learned potential PET-MAD (125 atoms): 1,442 s on 16 vCPUs (Intel Xeon).", "rev-vdW-DF2 search for a saddle and its ends in our DFT code, with the learned potential PET-MAD choosing the steps, 2 runs (125 atoms): 678 to 1,550 s each on 16 vCPUs (AMD EPYC).", "rev-vdW-DF2 relaxation of a slab in our DFT code (115 atoms): 109 s on 16 vCPUs (Intel Xeon).", "rev-vdW-DF2 single point on a slab in our DFT code, with a search for lower electronic states, 3 runs (115 to 125 atoms): 61 to 696 s each on 16 vCPUs (AMD EPYC, Intel Xeon).", "r²SCAN+rVV10 single point on a slab in our DFT code, with a search for lower electronic states, 2 runs (115 to 125 atoms): 171 to 216 s each on 16 vCPUs (AMD EPYC).", "optB88-vdW single point on a slab in our DFT code, with a search for lower electronic states, 2 runs (115 to 125 atoms): 79 to 266 s each on 16 vCPUs (AMD EPYC, Intel Xeon).", "RPBE single point on a slab in our DFT code, with a search for lower electronic states, 2 runs (115 to 125 atoms): 43 to 78 s each on 16 vCPUs (AMD EPYC).", "searches for saddles and their ends with a learned potential, and not DFT (125 atoms): 25 s on one shared H100.", "rev-vdW-DF2 force constants of an adsorbate by finite differences in our DFT code, 2 runs (125 atoms): 807 to 829 s each on 16 vCPUs (AMD EPYC, Intel Xeon)."]}